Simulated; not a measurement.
{"formula": "SnNTe", "space_group": "P2_1/c", "property": "electric field gradients and quadrupole couplings", "method": {"name": "r²SCAN+rVV10", "program": "dft", "known_error": "In our tests on 74 crystals, 83 quadrupole couplings of various elements lay typically 10% from the measured ones, and within 25% four times in five, though small ones can be far off."}, "notes": ["The gradients are for atoms at rest. Vzz is the tensor's principal value of largest size. A coupling is the size of eQVzz/h, for the isotope's tabulated quadrupole moment Q (Stone, IAEA, INDC(NDS)-0833, 2021).", "Spin–orbit coupling is left out, which can move the gradients at and beside Sn and Te. In our tests it moved some heavy elements' by next to nothing, and Bi's in Bi₂Se₃ by over half.", "The remaining notes are on the crystal's structure and ground state.", "Without spin–orbit coupling, a narrow gap in r²SCAN+rVV10 of a compound of Sb, Te, Hg or Tl can be too wide as well as too narrow.", "With spin–orbit coupling a gap in r²SCAN+rVV10 is usually too narrow, so it needn't be nearer the real one than the gap without."], "values": {"sites": {"Sn": {"Vzz_1e21_V_per_m2": -5.64, "asymmetry": 0.04}, "N": {"Vzz_1e21_V_per_m2": -11.3, "asymmetry": 0.02, "Vzz_axis": "towards a neighbouring N", "isotope": "14N", "quadrupole_coupling_size_MHz": 5.59, "highest_NQR_line_MHz": 4.22}, "Te": {"Vzz_1e21_V_per_m2": -1.46, "asymmetry": 0.54}}}, "structure": {"cell": {"a": 9.762, "b": 4.502, "c": 9.012, "beta": 102.69}, "sites": [["Sn", "4e", 0.1399, 0.2483, 0.4075], ["N", "4e", 0.4854, 0.0978, 0.9638], ["Te", "4e", 0.1641, 0.7505, 0.164]], "relaxed_in": "r²SCAN+rVV10", "starting_structure": "a calculated one from the Alexandria database"}, "ground_state": {"method": "r²SCAN+rVV10", "program": "dft", "energy_above_hull_meV_per_atom": 77, "magnetic_order": "none"}, "notes_on_the_results": {"notes": ["Among the atoms of N, Vzz lies along 2 different directions.", "By Löwdin's projections, N's p orbital along the axis of Vzz holds 1.35 electrons, and the two across it 0.99 each on average. These counts move charge from anions to cations, so they compare only between sites with like neighbours, and to about 0.03 electron. In our tests such counts followed large changes of a gradient, but not always those of about 10%."]}, "run_times": {"this_property": ["r²SCAN+rVV10 single point with electric field gradients (12 atoms, 100 k-points): 12 s on 16 vCPUs (AMD EPYC).", "r²SCAN+rVV10 single point (12 atoms, 100 k-points): 17 s on 16 vCPUs (AMD EPYC).", "Together these used 7.7 vCPU-minutes."]}}